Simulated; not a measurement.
{"formula": "BaSO4", "space_group": "Pnma", "property": "the elastic constants, and the bulk, shear and Young's moduli", "method": {"name": "small strains, starting from the crystal as relaxed in rVV10", "program": "VASP 6.6.1", "run_in": "rVV10", "as_run": ["VASP strained the relaxed crystal, in rVV10."], "in_general": "The cell is strained slightly along each independent direction, its atoms are relaxed, and the elastic constants are read from the stresses, in the ground state's own method and magnetic order. The moduli are Hill's means for a dense polycrystal at 0 K. They say how a perfect crystal gives at first, and nothing of when it yields or breaks. Our DFT code, VASP or ABINIT gives the forces and stresses, and our own scripts fit the constants to them. Outside our DFT code they also relax the atoms, and they correct VASP's stress for its cutoff."}, "notes": ["VASP strained the relaxed crystal, in rVV10."], "caution": "Some of these results are doubtful; see the notes after them.", "structure": {"cell": {"a": 8.924, "b": 5.473, "c": 7.19}, "sites": [["Ba", "4c", 0.184, 0.25, 0.1584], ["S", "4c", 0.0638, 0.25, 0.6904], ["O", "4c", 0.1878, 0.25, 0.5495], ["O", "4c", 0.4125, 0.25, 0.8963], ["O", "8d", 0.0807, 0.0269, 0.8129]], "relaxed_in": "rVV10", "starting_structure": "a measured one from the Crystallography Open Database"}, "values": {"bulk_modulus_in_GPa": 61, "shear_modulus_in_GPa": 20, "Young's_modulus_in_GPa": 54}, "notes_on_the_results": {"notes": ["Elastic constants in GPa (atoms relaxed under strains of about 1%, x along a and y in the plane of a and b): C₁₁ = 99.0, C₁₂ = 56.5, C₁₃ = 36.4, C₂₂ = 86.9, C₂₃ = 33.0, C₃₃ = 115, C₄₄ = 6.2, C₅₅ = 29.9, C₆₆ = 25.8.", "A polycrystal, by Hill's mean: bulk modulus 61.2 GPa, shear modulus 20.0 GPa, Young's modulus 54.0 GPa, Poisson's ratio 0.35. The crystal is so anisotropic that the mean is only a rough guide, since Reuss's and Voigt's bounds put the shear modulus between 15.9 and 24.0 GPa."]}, "run_times": {"this_calculation": ["The learned potential PET-OMat, finite-difference Hessian to precondition DFT's relaxation, 7 runs (24 atoms): 10 to 12 s each on 4 vCPUs (Intel Xeon), summing to 76 s.", "VASP, rVV10 relaxation in a fixed cell for the elastic constants, 7 runs (24 atoms, 48 k-points): from 2.5 min (2 steps) to 10 min (5 steps) on 32 vCPUs, summing to 48 min.", "Together these used 26 vCPU-hours."]}}